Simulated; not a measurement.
{"formula": "BaPd2As2", "space_group": "I4/mmm", "property": "orbital make-up of the electronic states", "method": {"name": "r²SCAN, with Löwdin's projections of the states", "program": "our DFT code", "known_error": "In our tests on 61 crystals, our DFT code and VASP agreed within 0.05 eV on a centre and 1 point on a share nine times in ten, but another choice of orbitals often changes a share by 10 to 60% of itself, and typically moves a centre by 0.1 eV, or by 0.3 for an early metal's d and 0.7 for a metal's p."}, "notes": ["Our DFT code projects the states on free atoms' orbitals, made orthogonal by Löwdin's method, and our own script averages over energy, so counts and shares are approximate.", "A shell's centre is the mean energy of the middle 80% of its filled states, over all its element's atoms, and its marks are the means around their 10% and 90% points. Its count includes its share of the bonds, so a formally empty shell has one too.", "Energies are from the Fermi level, and states are counted down to −12 eV, or −17 for Ba 5p, As 4s and As 4p. A shell may have gaps between its marks, so its centre is a mean and needn't be a level. Weight in a distant band can pull a mark far out, and the centre too.", "Densities of states are of both spins, and are converged to about 5%, except beside narrow peaks and in dips. Those at the Fermi level are averaged over about 0.1 eV, so beside a steep edge they take in its tail.", "The rest of the states lies in shells that aren't named, such as most elements' outer s, or in no orbital, as between the atoms. Most metals' empty p shells aren't projected on, so their neighbours' counts and shares take in part of that weight.", "The empty d shell of Ba is projected on for the shares, and not for the counts.", "The d shell of Ba is wide enough to take in part of the neighbours' states, so its weight at the Fermi level can be too high.", "These states are calculated without spin–orbit coupling, which would split Ba 5p."], "caution": "The crystal's structure or ground state is in some doubt; see the notes after the results.", "values": {"filled_shells": {"Ba 5p": {"electrons_per_atom": 6.0, "centre_eV": -13.26, "lower_mark_eV": -13.7, "upper_mark_eV": -11.7}, "Pd 4d": {"electrons_per_atom": 9.3, "centre_eV": -3.05, "lower_mark_eV": -4.7, "upper_mark_eV": -1.2}, "As 4s": {"electrons_per_atom": 1.7, "centre_eV": -11.17, "lower_mark_eV": -13.0, "upper_mark_eV": -5.7}, "As 4p": {"electrons_per_atom": 3.8, "centre_eV": -3.46, "lower_mark_eV": -5.8, "upper_mark_eV": -0.6}}, "states_at_the_fermi_level_per_eV_per_atom": 0.43, "mean_states_per_eV_per_atom_in_ranges_from_the_fermi_level": {"−1.5 to 0 eV": 0.66, "−0.3 to 0 eV": 0.48, "0 to 0.3 eV": 0.41, "0 to 1.5 eV": 0.37}, "shares_at_the_fermi_level_percent": {"As 4p": 40, "Pd 4d": 34, "Ba 5d": 16, "As 4s": 4, "the rest": 6}, "states_at_the_fermi_level_per_eV_per_atom_of_its_element": {"Ba 5d": 0.34, "Pd 4d": 0.36, "As 4s": 0.04, "As 4p": 0.43}}, "structure": {"cell": {"a": 4.5, "c": 10.506}, "sites": [["Ba", "2a", 0, 0, 0], ["Pd", "4d", 0, 0.5, 0.25], ["As", "4e", 0, 0, 0.37]], "relaxed_in": "r²SCAN", "starting_structure": "a calculated one from the Materials Project"}, "ground_state": {"method": "r²SCAN", "program": "our DFT code", "energy_above_hull_meV_per_atom": 25, "magnetic_order": "none"}, "notes_on_the_results": {"notes": ["Within 1.5 eV of the Fermi level the density of states, per eV and atom and averaged over about 0.1 eV, is highest (1.06) at −0.95 eV. It stays above half of that from −1.13 to −0.23 eV. Within 1.5 eV of the Fermi level it is lowest (0.34) at +0.65 eV.", "The remaining notes are on the crystal's structure and ground state.", "The crystal lies 25 meV per atom above another structure of this formula, one from the Materials Project in space group I4/mmm too but with its atoms arranged differently."]}, "run_times": {"this_property": ["Our DFT code, r²SCAN single point with density of states, 2 runs (5 atoms, 9×9×9 k-mesh, 16×16×16 k-mesh for the density of states): 35 to 36 s each on 4 vCPUs (AMD EPYC).", "Of these, the runs added for the analysis of the shells (methods run: r²SCAN) used 2.4 vCPU-minutes.", "Of these, the runs added for the analysis of the Fermi level (methods run: r²SCAN) used 2.3 vCPU-minutes.", "A calculation may also rest on runs that weren't added for it."]}}